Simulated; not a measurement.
{"formula": "TiMnSi", "space_group": "P-62m", "property": "Bader charges", "method": {"name": "r²SCAN, with Bader's analysis of the density", "program": "our DFT code", "known_error": "In our tests on over 100 crystals, our DFT code's and VASP's mean charges of an element differed by 0.01 e in the median, and by about 0.3 e at most, in perchlorates, where our DFT code's match a calculation with all the electrons."}, "notes": ["Sites are numbered by element in the order of the structure's list, and are given only where an element's atoms differ by 0.05 e or more.", "A Bader charge is not an oxidation state: in a salt it's usually smaller, and in an alloy it also counts how the atoms share the space.", "Our own script averages the atoms' charges, and gives any maximum of the density on a bond between two like atoms of a non-metal or metalloid to those atoms.", "Electrons between the atoms, as in an electride, count as an atom's unless the density has a maximum there.", "The remaining notes are on the crystal's structure and ground state.", "r²SCAN can give a metal moments that are too large, or that the real one lacks, and can choose the wrong order.", "r²SCAN's large moments on Mn made several metals' volumes over 5% too large in our tests."], "values": {"mean_charges_e": {"Ti": 1.32, "Mn": 0.08, "Si": -1.4}, "charges_of_unlike_sites_e": {"Si1": -1.19, "Si2": -1.51}, "mean_basin_volumes_Å3": {"Ti": 10.6, "Mn": 13.3, "Si": 19.0}}, "structure": {"cell": {"a": 6.452, "c": 3.564}, "sites": [["Ti", "3f", 0.4139, 0, 0], ["Mn", "3g", 0.7502, 0, 0.5], ["Si", "1a", 0, 0, 0], ["Si", "2d", "1/3", "2/3", 0.5]], "relaxed_in": "r²SCAN", "starting_structure": "a calculated one from the Alexandria database"}, "ground_state": {"method": "r²SCAN", "program": "our DFT code", "energy_above_hull_meV_per_atom": 0, "magnetic_order": "ferrimagnetic"}, "run_times": {"this_property": ["Our DFT code, r²SCAN single point with Bader charges (9 atoms, 896 k-points, spin-polarised): 1.7 min on 4 vCPUs (AMD EPYC)."]}}